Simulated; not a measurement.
{"series": "Substitutes for Al, and its vacancy, at the 30° Shockley partial (Al core) in AlP", "what_changes": "the defect", "about": "These values are gathered from the members' own records, and the series may have further members that aren't given here. A pair of members is compared in the methods that have both. The methods disagree on it if two put it in opposite orders, each by more than any stated margin, and it's otherwise too close to tell if one is within that margin. Signs are counted likewise. A percentage is null where the mean size is within the margin. Agreement between methods doesn't show that they're right.", "quantities": [{"quantity": "the binding energy at the best place found, with the Fermi level at mid-gap unless a note says otherwise, in eV (positive for attraction)", "methods_and_checks": ["Plane-wave PAW DFT, on periodic arrays of dislocations 1 to 4 nm apart. r²SCAN relaxed the structures, and the other methods are single points. This kind of calculation missed its small check against measurements. In Si, r²SCAN binds neutral O 44% and neutral B 90% more strongly than measured, and neutral Au 53% more weakly, though measurements average over sites. A weaker check of sites, mostly against images of nitride alloys, passed with 9 of 10: in eight cases in GaN, AlN and diamond (four from one experiment) r²SCAN puts the solute on the observed side of the core, as its size alone would, and in GaN it picks the dislocation that gathers more Al, but not the one that gathers more Mg. Binding energies in other hosts, and the charge levels, are unchecked."], "members": [{"member": "vacancy", "note": "Its charge is +1 at the core and +1 in the perfect crystal. Its Fermi level is 55% of the way up the gap. In HSE06 the clean cell would itself take up charge at that Fermi level, so the neutral line isn't the true reference there. Its record lists other doubts.", "r²SCAN": 3.89, "HSE06": 3.71, "dielectric-dependent r²SCAN hybrid": 4.0}, {"member": "Be", "note": "Its charge is +1 at the core and −1 in the perfect crystal. Its Fermi level is 55% of the way up the gap. In HSE06 the clean cell would itself take up charge at that Fermi level, so the neutral line isn't the true reference there. Its record lists other doubts.", "r²SCAN": 1.13, "HSE06": 1.22, "dielectric-dependent r²SCAN hybrid": 1.22}, {"member": "B", "note": "Its Fermi level is 55% of the way up the gap. In HSE06 the clean cell would itself take up charge at that Fermi level, so the neutral line isn't the true reference there.", "r²SCAN": 0.8, "HSE06": 0.76, "dielectric-dependent r²SCAN hybrid": 0.81}, {"member": "C", "note": "Its charge is +1 at the core and +1 in the perfect crystal. Its Fermi level is 55% of the way up the gap. The guest has left its site and is bonded to Al, as when it changes places with a neighbour, both at the core and in the perfect crystal. In HSE06 the clean cell would itself take up charge at that Fermi level, so the neutral line isn't the true reference there. Its record lists other doubts.", "r²SCAN": 2.43, "HSE06": 2.41, "dielectric-dependent r²SCAN hybrid": 2.51}, {"member": "Mg", "note": "Its charge is +1 at the core and −1 in the perfect crystal. Its Fermi level is 55% of the way up the gap. In HSE06 the clean cell would itself take up charge at that Fermi level, so the neutral line isn't the true reference there. Its record lists other doubts.", "r²SCAN": 0.94, "HSE06": 1.08, "dielectric-dependent r²SCAN hybrid": 1.02}, {"member": "Si", "note": "Its charge is +1 at the core and +1 in the perfect crystal. Its Fermi level is 55% of the way up the gap. In HSE06 the clean cell would itself take up charge at that Fermi level, so the neutral line isn't the true reference there. Its record lists other doubts.", "r²SCAN": 1.15, "HSE06": 1.12, "dielectric-dependent r²SCAN hybrid": 1.18}, {"member": "P", "note": "Its charge is +2 at the core and +2 in the perfect crystal. Its Fermi level is 55% of the way up the gap. In HSE06 the clean cell would itself take up charge at that Fermi level, so the neutral line isn't the true reference there. Its record lists other doubts.", "r²SCAN": 2.45, "HSE06": 2.42, "dielectric-dependent r²SCAN hybrid": 2.53}, {"member": "Ti", "note": "Its Fermi level is 55% of the way up the gap. In HSE06 the clean cell would itself take up charge at that Fermi level, so the neutral line isn't the true reference there.", "r²SCAN": 0.45, "HSE06": 0.41, "dielectric-dependent r²SCAN hybrid": 0.43}, {"member": "Cr", "note": "Its charge is +1 at the core and 0 in the perfect crystal. Its Fermi level is 55% of the way up the gap. In HSE06 the clean cell would itself take up charge at that Fermi level, so the neutral line isn't the true reference there. Its record lists other doubts.", "r²SCAN": 0.89, "HSE06": 1.17, "dielectric-dependent r²SCAN hybrid": 1.1}, {"member": "Mn", "note": "Its charge is +1 at the core and −1 in the perfect crystal. Its Fermi level is 55% of the way up the gap. In HSE06 the clean cell would itself take up charge at that Fermi level, so the neutral line isn't the true reference there. Its record lists other doubts.", "r²SCAN": 0.85, "HSE06": 1.01, "dielectric-dependent r²SCAN hybrid": 0.96}, {"member": "Fe", "note": "Its charge is +1 at the core and −1 in the perfect crystal. Its Fermi level is 55% of the way up the gap. In HSE06 the clean cell would itself take up charge at that Fermi level, so the neutral line isn't the true reference there. Its record lists other doubts.", "r²SCAN": 1.06, "HSE06": 1.06, "dielectric-dependent r²SCAN hybrid": 1.08}, {"member": "Ni", "note": "Its charge is +2 at the core and −1 in the perfect crystal. Its Fermi level is 55% of the way up the gap. In HSE06 the clean cell would itself take up charge at that Fermi level, so the neutral line isn't the true reference there. Its record lists other doubts.", "r²SCAN": 1.32, "HSE06": 1.34, "dielectric-dependent r²SCAN hybrid": 1.18}, {"member": "Cu", "note": "Its charge is 0 at the core and −1 in the perfect crystal. Its Fermi level is 55% of the way up the gap. In HSE06 the clean cell would itself take up charge at that Fermi level, so the neutral line isn't the true reference there.", "r²SCAN": 1.87, "HSE06": 2.07, "dielectric-dependent r²SCAN hybrid": 2.02}, {"member": "Zn", "note": "Its charge is +1 at the core and −1 in the perfect crystal. Its Fermi level is 55% of the way up the gap. In HSE06 the clean cell would itself take up charge at that Fermi level, so the neutral line isn't the true reference there. Its record lists other doubts.", "r²SCAN": 1.1, "HSE06": 1.23, "dielectric-dependent r²SCAN hybrid": 1.19}, {"member": "Ga", "note": "Its Fermi level is 55% of the way up the gap. In HSE06 the clean cell would itself take up charge at that Fermi level, so the neutral line isn't the true reference there.", "r²SCAN": 0.37, "HSE06": 0.32, "dielectric-dependent r²SCAN hybrid": 0.36}, {"member": "Ge", "note": "Its charge is +1 at the core and +1 in the perfect crystal. Its Fermi level is 55% of the way up the gap. In HSE06 the clean cell would itself take up charge at that Fermi level, so the neutral line isn't the true reference there. Its record lists other doubts.", "r²SCAN": 1.37, "HSE06": 1.32, "dielectric-dependent r²SCAN hybrid": 1.4}, {"member": "As", "note": "Its charge is +2 at the core and +1 in the perfect crystal. Its Fermi level is 55% of the way up the gap. In HSE06 the clean cell would itself take up charge at that Fermi level, so the neutral line isn't the true reference there. Its record lists other doubts.", "r²SCAN": 2.08, "HSE06": 2.2, "dielectric-dependent r²SCAN hybrid": 2.22}, {"member": "Cd", "note": "Its charge is +1 at the core and −1 in the perfect crystal. Its Fermi level is 55% of the way up the gap. In HSE06 the clean cell would itself take up charge at that Fermi level, so the neutral line isn't the true reference there. Its record lists other doubts.", "r²SCAN": 1.11, "HSE06": 1.25, "dielectric-dependent r²SCAN hybrid": 1.19}, {"member": "In", "note": "Its Fermi level is 55% of the way up the gap. In HSE06 the clean cell would itself take up charge at that Fermi level, so the neutral line isn't the true reference there.", "r²SCAN": 0.25, "HSE06": 0.22, "dielectric-dependent r²SCAN hybrid": 0.25}, {"member": "Sn", "note": "Its charge is +1 at the core and +1 in the perfect crystal. Its Fermi level is 55% of the way up the gap. In HSE06 the clean cell would itself take up charge at that Fermi level, so the neutral line isn't the true reference there. Its record lists other doubts.", "r²SCAN": 1.14, "HSE06": 1.11, "dielectric-dependent r²SCAN hybrid": 1.16}, {"member": "Au", "note": "Its charge is 0 at the core and −1 in the perfect crystal. Its Fermi level is 55% of the way up the gap. In HSE06 the clean cell would itself take up charge at that Fermi level, so the neutral line isn't the true reference there.", "r²SCAN": 2.19, "HSE06": 2.29, "dielectric-dependent r²SCAN hybrid": 2.29}], "agreement": {"margin": 0.03, "all methods": {"on_each_member's_sign": {"agree": 21, "disagree": 0}, "on_each_pair's_order": {"agree": 187, "disagree": 8, "too_close_to_tell": 15}}, "HSE06 against r²SCAN": {"on_each_member's_sign": {"agree": 21, "disagree": 0}, "on_each_pair's_order": {"agree": 192, "disagree": 7, "too_close_to_tell": 11}, "mean_difference": 0.0419, "mean_absolute_difference_as_percent_of_the_mean_size": 6.5, "mean_absolute_difference_in_changes_between_members_as_percent_of_their_mean_size": 13.5}, "dielectric-dependent r²SCAN hybrid against r²SCAN": {"on_each_member's_sign": {"agree": 21, "disagree": 0}, "on_each_pair's_order": {"agree": 192, "disagree": 2, "too_close_to_tell": 16}, "mean_difference": 0.06, "mean_absolute_difference_as_percent_of_the_mean_size": 5.5, "mean_absolute_difference_in_changes_between_members_as_percent_of_their_mean_size": 9.0}}}]}